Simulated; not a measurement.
{"material": "amorphous Nb₀.₇Si₀.₃O₂.₃₅ on SiGe", "family": "amorphous insulators on silicon, germanium and other cubic channels", "design": {"channel": "SiGe", "host": "Nb", "guest": "Si", "share": 0.3, "nitrogen": 0}, "what": "one periodic stack of amorphous Nb₀.₇Si₀.₃O₂.₃₅ and SiGe(001), with two interfaces", "formula": "Nb26Ge44O103Si55", "method": "A stack is periodic, with two abrupt interfaces on SiGe(001), and has no native oxide, interlayer, hydrogen or fixed charge. The insulator has just enough extra anions to take the electrons of the faces' cut bonds. The channel is an unstrained, ordered cell of eight atoms, and not a random alloy. The insulator was melted and quenched between the faces by the learned potential PET-MAD, with every mass set to 25 u, under restraints that keep the channel whole, its back bonds free of anions, the anions apart and the film unpolarised. Then r²SCAN relaxed it for up to about eight steps at one k-point, with the channel's inner planes held, and lined up the two sides by the potentials at their atoms. The insulator's edges are medians over 6 cells of the glass alone, which PET-MAD quenched and r²SCAN relaxed. They are from PBE0 with 1/ε∞ of exact exchange, in one snapshot of PET-MAD's zero-point and 300 K vibrations. The channel's edges are HSE06's at r²SCAN's lattice, with the valence edge raised as spin–orbit coupling raises r²SCAN's. The code is our DFT code, but for the channel's lattice and spin–orbit shift and the glass's ε∞, which are VASP's.", "check_against_measurements": {"summary": "This method failed its check, against internal photoemission from one group on 12 channels and photoemission from seven groups on silicon. Between channels, a change in the insulator's conduction edge over the channel's valence edge was 0.68 eV off (root mean square), where 0.5 was allowed and predicting no change gives 0.70. A change of insulator was 0.69 eV off for electrons, against 0.64, and 0.87 for holes, against 0.92. Without silica, both were about twice as far off as predicting no change. Against internal photoemission, the conduction edges of insulators other than silica lay 0.5 eV too low on silicon, on average, and 0.5 eV too high on germanium. Barriers for holes were 0.7 eV too high on average, and Al₂O₃'s and HfO₂'s on silicon 0.9 to 2.3 eV too high. Nine of the alloy channels weren't compared, SiGe among them. The channel's gap, which the barrier for electrons subtracts, is unchecked, as are the density, the permittivity and the bonds.", "properties": {}}, "caveats": ["The potential feels no long-range field, and it sets where the ions near the interface end up, and so the interface's dipole. Melting eight pairs again in r²SCAN moved their mean barriers by up to 0.7 eV, and the standard errors leave that out.", "A stack has a gap if r²SCAN gives it over 0.3 eV at its one k-point. The others are averaged in, and the mean is unsound if they are the majority.", "By our own rule, a cell is partly crystallised if its cations' strongest Bragg peak is over half a perfect crystal's. Glassy ones have 0.15 to 0.4 of it, and some lie between.", "The hybrid's gaps of these glasses can miss those of real films by about 2 eV either way. Silica's is 9.9 eV against a measured 8.9 (Afanas'ev and Stesmans, 2000)."], "this_stack": {"electron_barrier_ev": 0.435, "hole_barrier_ev": 4.398, "r2scan_gap_at_one_k_point_ev": 0.459}, "mean_of_all_stacks": {"electron_barrier_ev": 0.455, "hole_barrier_ev": 4.378, "percent_with_a_gap": 60.0}, "partly_crystallised": false, "strongest_bragg_peak_of_the_cations": 0.269, "mean_atom_of_the_channel_faces": {"bonds_to_insulator_anions": 2.062, "bonds_to_insulator_cations": 0.062, "bonds_along_the_face": 0.0, "share_with_under_four_bonds": 0.062}, "largest_force_left_ev_angstrom": 0.25, "quench_ps": 13.8, "structure_from_learned_potential": {"lattice_angstrom": [[11.106, 0.0, 0.0], [0.0, 11.106, 0.0], [0.0, 0.0, 33.262]], "sites_fractional": [["Si", 0.0022, 0.9484, 0.4317], ["Ge", 0.2711, 0.2646, 0.4175], ["Si", 0.9742, 0.4458, 0.418], ["Ge", 0.2527, 0.7512, 0.4131], ["Si", 0.4721, 0.9527, 0.4166], ["Ge", 0.7663, 0.2474, 0.4048], ["Si", 0.4764, 0.476, 0.4194], ["Ge", 0.7674, 0.7618, 0.4221], ["Si", 0.1193, 0.3625, 0.3748], ["Ge", 0.386, 0.1165, 0.378], ["Si", 0.1118, 0.875, 0.3754], ["Ge", 0.3776, 0.613, 0.3748], ["Si", 0.6172, 0.3767, 0.3751], ["Ge", 0.8944, 0.1031, 0.3714], ["Si", 0.6223, 0.863, 0.3758], ["Ge", 0.8837, 0.6148, 0.3802], ["Si", 0.0024, 0.2436, 0.3319], ["Ge", 0.2449, 0.0016, 0.3357], ["Si", 0.999, 0.744, 0.3348], ["Ge", 0.2413, 0.496, 0.3342], ["Si", 0.5016, 0.2467, 0.3344], ["Ge", 0.7419, 0.9963, 0.3339], ["Si", 0.5003, 0.743, 0.3341], ["Ge", 0.7459, 0.5041, 0.3355], ["Si", 0.1223, 0.125, 0.2922], ["Ge", 0.3778, 0.375, 0.2922], ["Si", 0.1223, 0.625, 0.2922], ["Ge", 0.3778, 0.875, 0.2922], ["Si", 0.6223, 0.125, 0.2922], ["Ge", 0.8778, 0.375, 0.2922], ["Si", 0.6223, 0.625, 0.2922], ["Ge", 0.8778, 0.875, 0.2922], ["Si", 0.0027, 0.0, 0.2504], ["Ge", 0.2472, 0.25, 0.2504], ["Si", 0.0027, 0.5, 0.2504], ["Ge", 0.2472, 0.75, 0.2504], ["Si", 0.5027, 0.0, 0.2504], ["Ge", 0.7472, 0.25, 0.2504], ["Si", 0.5027, 0.5, 0.2504], ["Ge", 0.7472, 0.75, 0.2504], ["Si", 0.1223, 0.375, 0.2087], ["Ge", 0.3778, 0.125, 0.2087], ["Si", 0.1223, 0.875, 0.2087], ["Ge", 0.3778, 0.625, 0.2087], ["Si", 0.6223, 0.375, 0.2087], ["Ge", 0.8778, 0.125, 0.2087], ["Si", 0.6223, 0.875, 0.2087], ["Ge", 0.8778, 0.625, 0.2087], ["Si", 0.0027, 0.25, 0.1669], ["Ge", 0.2472, 0.0, 0.1669], ["Si", 0.0027, 0.75, 0.1669], ["Ge", 0.2472, 0.5, 0.1669], ["Si", 0.5027, 0.25, 0.1669], ["Ge", 0.7472, 0.0, 0.1669], ["Si", 0.5027, 0.75, 0.1669], ["Ge", 0.7472, 0.5, 0.1669], ["Si", 0.1223, 0.125, 0.1252], ["Ge", 0.3778, 0.375, 0.1252], ["Si", 0.1223, 0.625, 0.1252], ["Ge", 0.3778, 0.875, 0.1252], ["Si", 0.6223, 0.125, 0.1252], ["Ge", 0.8778, 0.375, 0.1252], ["Si", 0.6223, 0.625, 0.1252], ["Ge", 0.8778, 0.875, 0.1252], ["Si", 0.0084, 0.996, 0.0828], ["Ge", 0.2399, 0.2548, 0.0824], ["Si", 0.9985, 0.5051, 0.0831], ["Ge", 0.2424, 0.7579, 0.0789], ["Si", 0.4963, 0.0064, 0.0824], ["Ge", 0.7429, 0.2533, 0.0838], ["Si", 0.4923, 0.5132, 0.0864], ["Ge", 0.7444, 0.7516, 0.0848], ["Si", 0.1087, 0.3799, 0.04], ["Ge", 0.3727, 0.1354, 0.0397], ["Si", 0.1127, 0.8764, 0.0319], ["Ge", 0.3906, 0.6435, 0.0401], ["Si", 0.6027, 0.3835, 0.0479], ["Ge", 0.898, 0.1444, 0.0464], ["Si", 0.6245, 0.882, 0.0443], ["Ge", 0.8718, 0.6281, 0.042], ["Si", 0.0288, 0.2767, 0.9828], ["Ge", 0.2218, 0.0465, 0.9938], ["Si", 0.9456, 0.7717, 0.9941], ["Ge", 0.2659, 0.4989, 0.0047], ["Si", 0.4685, 0.2927, 0.0018], ["Ge", 0.7733, 0.0017, 0.0104], ["Si", 0.5418, 0.747, 0.9974], ["Ge", 0.7159, 0.5145, 0.0058], ["O", 0.3464, 0.8736, 0.8166], ["O", 0.8901, 0.2404, 0.974], ["O", 0.8407, 0.9684, 0.755], ["O", 0.2817, 0.0543, 0.9443], ["O", 0.5587, 0.3201, 0.5706], ["O", 0.8729, 0.8867, 0.4259], ["O", 0.1746, 0.3443, 0.6467], ["Nb", 0.6506, 0.4404, 0.6576], ["O", 0.8584, 0.4734, 0.7481], ["O", 0.0577, 0.4759, 0.4565], ["O", 0.0854, 0.9115, 0.4717], ["O", 0.4552, 0.0846, 0.8196], ["Nb", 0.1348, 0.0728, 0.4883], ["O", 0.7701, 0.5408, 0.8944], ["O", 0.3884, 0.1306, 0.7293], ["O", 0.533, 0.5581, 0.4555], ["Nb", 0.1275, 0.4436, 0.591], ["O", 0.7866, 0.9974, 0.4953], ["O", 0.5007, 0.8239, 0.9577], ["O", 0.1924, 0.7306, 0.8806], ["O", 0.9596, 0.3422, 0.6885], ["Nb", 0.2598, 0.7991, 0.7749], ["Nb", 0.965, 0.9358, 0.6584], ["Si", 0.5328, 0.617, 0.5006], ["O", 0.7066, 0.6029, 0.6689], ["O", 0.5338, 0.3372, 0.7731], ["Si", 0.5199, 0.802, 0.9092], ["O", 0.4753, 0.7525, 0.5009], ["Si", 0.6044, 0.702, 0.6811], ["O", 0.8069, 0.6943, 0.7752], ["Nb", 0.343, 0.5866, 0.7205], ["O", 0.6069, 0.1319, 0.755], ["O", 0.0589, 0.8083, 0.6233], ["O", 0.0959, 0.4943, 0.539], ["O", 0.5462, 0.0156, 0.5339], ["O", 0.2854, 0.9968, 0.5052], ["O", 0.3616, 0.3278, 0.8237], ["O", 0.9252, 0.6944, 0.952], ["Nb", 0.6597, 0.0827, 0.4888], ["O", 0.6283, 0.5484, 0.592], ["O", 0.5193, 0.9839, 0.4622], ["Nb", 0.9742, 0.7711, 0.576], ["Si", 0.7309, 0.5759, 0.5588], ["Nb", 0.2788, 0.6053, 0.9053], ["O", 0.1081, 0.5263, 0.8853], ["O", 0.2052, 0.6846, 0.4597], ["O", 0.9251, 0.0787, 0.6903], ["O", 0.3305, 0.4456, 0.7472], ["Nb", 0.4289, 0.9132, 0.5171], ["O", 0.5554, 0.379, 0.868], ["Nb", 0.0809, 0.6137, 0.492], ["Nb", 0.7255, 0.376, 0.858], ["O", 0.4598, 0.5245, 0.5293], ["Nb", 0.4333, 0.2036, 0.779], ["O", 0.2466, 0.2211, 0.7738], ["O", 0.9316, 0.931, 0.5635], ["O", 0.8504, 0.2079, 0.7498], ["O", 0.8598, 0.8867, 0.9852], ["O", 0.4942, 0.4209, 0.6401], ["Nb", 0.0499, 0.2469, 0.6519], ["O", 0.1103, 0.7791, 0.804], ["Nb", 0.4554, 0.4544, 0.5823], ["O", 0.3798, 0.2263, 0.8964], ["O", 0.6277, 0.8734, 0.8002], ["O", 0.3599, 0.8648, 0.4286], ["O", 0.1589, 0.1327, 0.6819], ["O", 0.1415, 0.2033, 0.897], ["Si", 0.9801, 0.4528, 0.7208], ["O", 0.3772, 0.3779, 0.4346], ["Nb", 0.3957, 0.7693, 0.6175], ["O", 0.8337, 0.1564, 0.5723], ["O", 0.2189, 0.2028, 0.4646], ["O", 0.0542, 0.0826, 0.7561], ["Si", 0.9176, 0.084, 0.7399], ["O", 0.3645, 0.3835, 0.9853], ["Nb", 0.6893, 0.268, 0.7572], ["O", 0.0851, 0.5853, 0.617], ["O", 0.008, 0.3206, 0.599], ["Si", 0.2673, 0.1317, 0.9031], ["Si", 0.4135, 0.343, 0.8696], ["Nb", 0.8127, 0.6882, 0.9073], ["O", 0.0144, 0.0802, 0.6169], ["O", 0.4965, 0.6109, 0.6955], ["O", 0.8398, 0.6652, 0.5726], ["O", 0.9258, 0.7302, 0.8681], ["O", 0.8298, 0.8755, 0.6428], ["O", 0.4836, 0.9147, 0.881], ["Si", 0.3972, 0.9754, 0.847], ["Si", 0.9542, 0.0758, 0.5712], ["O", 0.7371, 0.417, 0.9647], ["O", 0.3848, 0.6178, 0.5997], ["O", 0.7243, 0.2411, 0.8993], ["O", 0.7939, 0.4433, 0.5486], ["O", 0.904, 0.3551, 0.8741], ["O", 0.7282, 0.2714, 0.8161], ["Nb", 0.7233, 0.2447, 0.9533], ["O", 0.9418, 0.6746, 0.4813], ["O", 0.5476, 0.7788, 0.6436], ["O", 0.0918, 0.733, 0.5416], ["O", 0.2954, 0.4009, 0.5802], ["O", 0.1134, 0.3417, 0.8326], ["O", 0.865, 0.3553, 0.4299], ["O", 0.6369, 0.6424, 0.9823], ["O", 0.6679, 0.3541, 0.7051], ["O", 0.5521, 0.2541, 0.9646], ["O", 0.2093, 0.5618, 0.8131], ["Nb", 0.7296, 0.2961, 0.5657], ["O", 0.0064, 0.5741, 0.6947], ["O", 0.2791, 0.0327, 0.8676], ["O", 0.6647, 0.7749, 0.9031], ["O", 0.2401, 0.5886, 0.9588], ["O", 0.1045, 0.1531, 0.9854], ["O", 0.6699, 0.6272, 0.5177], ["O", 0.7394, 0.5014, 0.8166], ["O", 0.6758, 0.1577, 0.4375], ["Nb", 0.0605, 0.3567, 0.8886], ["O", 0.0491, 0.1162, 0.5355], ["Si", 0.8412, 0.5583, 0.7884], ["O", 0.9678, 0.5621, 0.8119], ["Nb", 0.215, 0.0992, 0.7332], ["Nb", 0.0731, 0.6625, 0.8428], ["O", 0.0192, 0.0932, 0.4427], ["O", 0.2501, 0.5674, 0.6727], ["O", 0.09, 0.417, 0.7502], ["Nb", 0.7279, 0.8405, 0.7629], ["O", 0.3387, 0.4557, 0.8882], ["O", 0.1963, 0.6944, 0.7281], ["O", 0.6896, 0.2327, 0.5148], ["O", 0.6433, 0.797, 0.715], ["O", 0.0339, 0.8283, 0.6953], ["O", 0.272, 0.7919, 0.6522], ["O", 0.3913, 0.6991, 0.7631], ["O", 0.2499, 0.9336, 0.7413], ["O", 0.0656, 0.37, 0.9472], ["Nb", 0.1195, 0.684, 0.6713], ["O", 0.3816, 0.8661, 0.5704], ["Nb", 0.2071, 0.4051, 0.7928], ["O", 0.7122, 0.0789, 0.9687], ["O", 0.7401, 0.3403, 0.6243], ["O", 0.4311, 0.6869, 0.9006]]}, "structure_after_r2scan": {"lattice_angstrom": [[11.106, 0.0, 0.0], [0.0, 11.106, 0.0], [0.0, 0.0, 33.262]], "sites_fractional": [["Si", 0.0187, 0.9553, 0.4284], ["Ge", 0.2775, 0.2736, 0.4165], ["Si", 0.9691, 0.4627, 0.418], ["Ge", 0.2625, 0.7533, 0.4134], ["Si", 0.4744, 0.9579, 0.4159], ["Ge", 0.7609, 0.267, 0.4074], ["Si", 0.4819, 0.4821, 0.4166], ["Ge", 0.7753, 0.7852, 0.4287], ["Si", 0.1183, 0.37, 0.3773], ["Ge", 0.3866, 0.1219, 0.3779], ["Si", 0.1216, 0.869, 0.3742], ["Ge", 0.3806, 0.6171, 0.3732], ["Si", 0.6191, 0.3849, 0.3723], ["Ge", 0.8715, 0.1231, 0.3694], ["Si", 0.6241, 0.8611, 0.3777], ["Ge", 0.8756, 0.6302, 0.3818], ["Si", 0.0075, 0.2463, 0.3332], ["Ge", 0.2487, 0.0023, 0.3351], ["Si", 0.9993, 0.7425, 0.3347], ["Ge", 0.2416, 0.4965, 0.334], ["Si", 0.5039, 0.2484, 0.3338], ["Ge", 0.7384, 0.9906, 0.334], ["Si", 0.5038, 0.7477, 0.3334], ["Ge", 0.7522, 0.5098, 0.3345], ["Si", 0.1223, 0.125, 0.2922], ["Ge", 0.3778, 0.375, 0.2922], ["Si", 0.1223, 0.625, 0.2922], ["Ge", 0.3778, 0.875, 0.2922], ["Si", 0.6223, 0.125, 0.2922], ["Ge", 0.8778, 0.375, 0.2922], ["Si", 0.6223, 0.625, 0.2922], ["Ge", 0.8778, 0.875, 0.2922], ["Si", 0.0027, 0.0, 0.2504], ["Ge", 0.2472, 0.25, 0.2504], ["Si", 0.0027, 0.5, 0.2504], ["Ge", 0.2472, 0.75, 0.2504], ["Si", 0.5027, 0.0, 0.2504], ["Ge", 0.7472, 0.25, 0.2504], ["Si", 0.5027, 0.5, 0.2504], ["Ge", 0.7472, 0.75, 0.2504], ["Si", 0.1223, 0.375, 0.2087], ["Ge", 0.3778, 0.125, 0.2087], ["Si", 0.1223, 0.875, 0.2087], ["Ge", 0.3778, 0.625, 0.2087], ["Si", 0.6223, 0.375, 0.2087], ["Ge", 0.8778, 0.125, 0.2087], ["Si", 0.6223, 0.875, 0.2087], ["Ge", 0.8778, 0.625, 0.2087], ["Si", 0.0027, 0.25, 0.1669], ["Ge", 0.2472, 0.0, 0.1669], ["Si", 0.0027, 0.75, 0.1669], ["Ge", 0.2472, 0.5, 0.1669], ["Si", 0.5027, 0.25, 0.1669], ["Ge", 0.7472, 0.0, 0.1669], ["Si", 0.5027, 0.75, 0.1669], ["Ge", 0.7472, 0.5, 0.1669], ["Si", 0.1223, 0.125, 0.1252], ["Ge", 0.3778, 0.375, 0.1252], ["Si", 0.1223, 0.625, 0.1252], ["Ge", 0.3778, 0.875, 0.1252], ["Si", 0.6223, 0.125, 0.1252], ["Ge", 0.8778, 0.375, 0.1252], ["Si", 0.6223, 0.625, 0.1252], ["Ge", 0.8778, 0.875, 0.1252], ["Si", 0.0059, 0.9983, 0.0826], ["Ge", 0.2443, 0.2517, 0.0821], ["Si", 0.0029, 0.5013, 0.0833], ["Ge", 0.2456, 0.7556, 0.0793], ["Si", 0.5005, 0.0025, 0.0831], ["Ge", 0.7477, 0.2473, 0.0846], ["Si", 0.4943, 0.5117, 0.0866], ["Ge", 0.7476, 0.7494, 0.0852], ["Si", 0.1151, 0.3778, 0.0392], ["Ge", 0.3852, 0.1341, 0.0403], ["Si", 0.119, 0.876, 0.0323], ["Ge", 0.3957, 0.6438, 0.0394], ["Si", 0.6097, 0.38, 0.0506], ["Ge", 0.9062, 0.1506, 0.0446], ["Si", 0.6313, 0.8821, 0.0442], ["Ge", 0.8787, 0.6266, 0.0428], ["Si", 0.0422, 0.2656, 0.9834], ["Ge", 0.2391, 0.0401, 0.9958], ["Si", 0.9531, 0.7701, 0.9958], ["Ge", 0.2771, 0.4928, 0.0053], ["Si", 0.4833, 0.2916, 0.0031], ["Ge", 0.7828, 0.001, 0.0115], ["Si", 0.5543, 0.7419, 0.9984], ["Ge", 0.7254, 0.5074, 0.0096], ["O", 0.3737, 0.8714, 0.8145], ["O", 0.915, 0.228, 0.9624], ["O", 0.8987, 0.9425, 0.7423], ["O", 0.3099, 0.0465, 0.9471], ["O", 0.5851, 0.3183, 0.5706], ["O", 0.8817, 0.9166, 0.4203], ["O", 0.2059, 0.3281, 0.645], ["Nb", 0.675, 0.4366, 0.6588], ["O", 0.886, 0.4369, 0.7479], ["O", 0.045, 0.503, 0.4579], ["O", 0.0846, 0.9181, 0.4718], ["O", 0.4931, 0.0718, 0.8211], ["Nb", 0.154, 0.077, 0.4853], ["O", 0.7965, 0.5205, 0.8966], ["O", 0.4306, 0.1159, 0.7268], ["O", 0.5435, 0.5642, 0.4519], ["Nb", 0.1642, 0.4294, 0.592], ["O", 0.7889, 0.0127, 0.4878], ["O", 0.5244, 0.8154, 0.9566], ["O", 0.2271, 0.7086, 0.8764], ["O", 0.9913, 0.3163, 0.6855], ["Nb", 0.291, 0.7892, 0.7738], ["Nb", 0.9834, 0.9109, 0.6504], ["Si", 0.5478, 0.6177, 0.4973], ["O", 0.7296, 0.6022, 0.6654], ["O", 0.5683, 0.3197, 0.7728], ["Si", 0.5492, 0.7851, 0.9092], ["O", 0.4889, 0.7528, 0.4997], ["Si", 0.6236, 0.6909, 0.6821], ["O", 0.8451, 0.6683, 0.7637], ["Nb", 0.3812, 0.5659, 0.7241], ["O", 0.6428, 0.1145, 0.7566], ["O", 0.0289, 0.8142, 0.6053], ["O", 0.1374, 0.4935, 0.5394], ["O", 0.5585, 0.0197, 0.5331], ["O", 0.2972, 0.9949, 0.5052], ["O", 0.3916, 0.3066, 0.8231], ["O", 0.9407, 0.6919, 0.9527], ["Nb", 0.6607, 0.0969, 0.4877], ["O", 0.6417, 0.5561, 0.5865], ["O", 0.5232, 0.9911, 0.4615], ["Nb", 0.9778, 0.7861, 0.5517], ["Si", 0.7479, 0.5872, 0.5548], ["Nb", 0.3097, 0.589, 0.9048], ["O", 0.1344, 0.5064, 0.8837], ["O", 0.2192, 0.6847, 0.4608], ["O", 0.9823, 0.0721, 0.6819], ["O", 0.3585, 0.423, 0.7478], ["Nb", 0.4437, 0.9144, 0.5157], ["O", 0.583, 0.3706, 0.8634], ["Nb", 0.1082, 0.614, 0.4969], ["Nb", 0.7556, 0.3666, 0.8568], ["O", 0.4805, 0.5196, 0.5259], ["Nb", 0.4716, 0.185, 0.7782], ["O", 0.2874, 0.1956, 0.7725], ["O", 0.9379, 0.9513, 0.5485], ["O", 0.8793, 0.1801, 0.7435], ["O", 0.8641, 0.8812, 0.9862], ["O", 0.5224, 0.4235, 0.6388], ["Nb", 0.082, 0.223, 0.6482], ["O", 0.1464, 0.7587, 0.8024], ["Nb", 0.4846, 0.4523, 0.5793], ["O", 0.4147, 0.2127, 0.897], ["O", 0.7065, 0.8629, 0.7984], ["O", 0.3615, 0.8722, 0.43], ["O", 0.2089, 0.1191, 0.6761], ["O", 0.1747, 0.1913, 0.8994], ["Si", 0.0104, 0.416, 0.7212], ["O", 0.3828, 0.3874, 0.4339], ["Nb", 0.4014, 0.7586, 0.6148], ["O", 0.8599, 0.1696, 0.5699], ["O", 0.2378, 0.2096, 0.465], ["O", 0.097, 0.0778, 0.7502], ["Si", 0.9641, 0.0688, 0.7311], ["O", 0.375, 0.3768, 0.9863], ["Nb", 0.7267, 0.2516, 0.7556], ["O", 0.125, 0.5644, 0.6223], ["O", 0.0425, 0.3097, 0.597], ["Si", 0.3009, 0.1199, 0.9052], ["Si", 0.4439, 0.328, 0.8686], ["Nb", 0.8417, 0.671, 0.906], ["O", 0.0375, 0.0691, 0.6099], ["O", 0.5413, 0.5849, 0.7035], ["O", 0.8429, 0.6883, 0.5696], ["O", 0.9588, 0.7006, 0.8666], ["O", 0.8325, 0.8832, 0.6519], ["O", 0.5148, 0.8945, 0.8791], ["Si", 0.4285, 0.9645, 0.8473], ["Si", 0.9764, 0.0839, 0.565], ["O", 0.7645, 0.4073, 0.9705], ["O", 0.3949, 0.6099, 0.5949], ["O", 0.739, 0.2418, 0.8986], ["O", 0.8198, 0.4568, 0.547], ["O", 0.9312, 0.339, 0.8731], ["O", 0.7695, 0.2658, 0.8131], ["Nb", 0.7426, 0.2405, 0.9533], ["O", 0.9579, 0.6875, 0.5004], ["O", 0.5404, 0.7581, 0.6483], ["O", 0.1359, 0.7368, 0.5407], ["O", 0.3277, 0.3846, 0.5797], ["O", 0.1431, 0.3146, 0.8342], ["O", 0.8638, 0.3684, 0.4326], ["O", 0.6433, 0.6311, 0.9851], ["O", 0.6944, 0.3414, 0.7044], ["O", 0.5712, 0.2587, 0.9664], ["O", 0.2357, 0.5302, 0.8124], ["Nb", 0.7582, 0.3074, 0.5633], ["O", 0.0444, 0.5424, 0.6996], ["O", 0.3132, 0.0197, 0.8699], ["O", 0.6939, 0.7569, 0.903], ["O", 0.2604, 0.5794, 0.957], ["O", 0.1254, 0.147, 0.9854], ["O", 0.6863, 0.6276, 0.5125], ["O", 0.7725, 0.4991, 0.8164], ["O", 0.6601, 0.183, 0.4383], ["Nb", 0.0859, 0.339, 0.8909], ["O", 0.0724, 0.1337, 0.5314], ["Si", 0.8715, 0.5388, 0.7842], ["O", 0.0011, 0.5463, 0.8058], ["Nb", 0.259, 0.0831, 0.7274], ["Nb", 0.1057, 0.635, 0.8402], ["O", 0.0528, 0.0989, 0.4352], ["O", 0.304, 0.5556, 0.6737], ["O", 0.1162, 0.3724, 0.7509], ["Nb", 0.7793, 0.8238, 0.7554], ["O", 0.3669, 0.4382, 0.8879], ["O", 0.2311, 0.6765, 0.7284], ["O", 0.7103, 0.2435, 0.514], ["O", 0.6627, 0.7907, 0.7145], ["O", 0.0585, 0.7945, 0.6853], ["O", 0.2649, 0.7773, 0.6443], ["O", 0.4184, 0.6815, 0.7673], ["O", 0.2844, 0.9157, 0.736], ["O", 0.091, 0.3611, 0.948], ["Nb", 0.1526, 0.6525, 0.6743], ["O", 0.4069, 0.8638, 0.5701], ["Nb", 0.2342, 0.3709, 0.7934], ["O", 0.7236, 0.0772, 0.9687], ["O", 0.7649, 0.3498, 0.6223], ["O", 0.4623, 0.6685, 0.9014]]}, "definitions": "The barrier for holes is the channel's valence edge less the insulator's, and that for electrons is the insulator's conduction edge less the channel's. By our own rule, the glass's valence edge passes over one filled level for every 20 anions, which in oxides usually puts it 0.2 to 0.7 eV under the highest, and with nitrogen can put it further. Its conduction edge passes over up to as many empty levels that are spread over fewer than ten atoms.", "run_times": ["r²SCAN and HSE06 on the channel's crystal in our DFT code (8 atoms): 40 s on 16 vCPUs (AMD EPYC).", "melt, quench and vibrations of the glass with PET-MAD, 6 runs (104 atoms): 1,826 to 2,383 s each on 4 vCPUs (AMD EPYC, Intel Xeon).", "r²SCAN relaxation of the glass in our DFT code, 6 runs (104 atoms): 190 to 416 s each on 16 vCPUs (AMD EPYC).", "levels of the glass in our DFT code, once with HSE06 and twice with dielectric-dependent PBE0, 6 runs (104 atoms): 345 to 528 s each on 16 vCPUs (AMD EPYC).", "melt and quench of the insulator on the channel with PET-MAD, 10 runs (228 atoms): 919 to 1,543 s each on 16 vCPUs (AMD EPYC).", "r²SCAN relaxation of the stack in our DFT code, 10 runs (228 atoms): 334 to 1,679 s each on 16 vCPUs (AMD EPYC, Intel Xeon)."]}